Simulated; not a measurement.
{"formula": "WC", "space_group": "P-6m2", "property": "dilute substitutional solute", "of": {"solute": "Mn"}, "method": {"name": "r²SCAN supercell, relaxed in a fixed cell and corrected for its strain", "program": "dft", "known_error": "In pure non-magnetic metals, plain r²SCAN missed 22 measured heats of solution by 0.13 eV on average and up to 0.5, 32 changes of volume by 0.6 Å³ and up to 3.8, with transition metals' the worst, and 18 bindings with a vacancy by 0.07 eV and up to 0.2, and all three heats at saturation were 0.3 to 0.7 eV too high; no compound was checked."}, "notes": ["One atom of Mn took the place of one of W or C in a supercell of 64 atoms that repeats every 9.6 Å, and the atoms were relaxed in the fixed cell. Each of two unlike sites was calculated.", "No site between the atoms was calculated. Each relaxation kept its starting symmetry, so a lower form with less would have been missed. Zero-point motion and the entropy of vibrations are left out.", "The values leave out spin–orbit coupling."], "values": {"replaces": "W", "heat_of_solution_from_its_element_eV": 1.26, "chemical_potential_of_the_replaced_atom_for_that_heat_from_its_element_eV": -0.35, "heat_of_solution_at_saturation_eV": 1.38, "change_of_volume_Å3_per_solute_atom": -4.2}, "structure": {"cell": {"a": 2.912, "c": 2.836}, "sites": [["W", "1a", 0, 0, 0], ["C", "1d", "1/3", "2/3", 0.5]], "relaxed_in": "r²SCAN", "starting_structure": "a measured one from the Crystallography Open Database"}, "ground_state": {"method": "r²SCAN", "program": "dft", "energy_above_hull_meV_per_atom": 0, "magnetic_order": "none"}, "notes_on_the_results": {"notes": ["Its heat of solution on W is 1.26 eV, counted from antiferromagnetic δ-Mn (space group Im-3m, lower in r²SCAN than its usual form). That is for the growth of the host that favours the solute most, with a chemical potential, counted from the element at 0 K, of −0.35 eV for W, in equilibrium with elemental C. It would be 6.87 eV on C, in the growth that favours each. At saturation the heat on W is 1.38 eV, with chemical potentials, counted from the elements at 0 K, of −0.12 eV for Mn and −0.35 eV for W, in equilibrium with elemental C and solid Mn₂C (structure by analogy). The higher that is, the less dissolves.", "Relaxing moves the nearest atoms: 6 C by 0.03 Å inwards on average. By the cell's stress and the host's bulk modulus, each atom of Mn would shrink the crystal by 4.2 Å³, or 41% of a mean atom's volume. For the fixed cell's strain, 0.02 eV has been taken off its energy there. The Mn has next to no moment."]}, "run_times": {"this_property": ["Choice of a supercell: 3 s on 16 vCPUs (AMD EPYC).", "r²SCAN single point, 3 runs (2 atoms, 6,912 k-points): 9 to 16 s each on 4 vCPUs (Intel Xeon), summing to 40 s.", "r²SCAN single point, 4 runs (64 atoms): from 54 s (3×3×3 k-mesh, spin-polarised) to 4.4 min (6×6×6 k-mesh, spin-polarised) on 16 vCPUs (AMD EPYC), summing to 8.1 min.", "r²SCAN relaxation in a fixed cell, 5 runs (64 atoms, 3×3×3 k-mesh): from 34 s (4 steps) to 80 s (spin-polarised, 5 steps) on 16 vCPUs (AMD EPYC), summing to 4.0 min.", "Together these used 3.3 vCPU-hours.", "Its runs, timed or not, include those on the perfect crystal, but not any shared ones behind its elements' energies and its competing phases."]}}